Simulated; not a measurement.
{"formula": "K3Bi3ZrS8", "space_group": "R-3m", "property": "spin–orbit splittings at the band edges", "method": {"name": "r²SCAN with spin–orbit coupling", "program": "dft", "known_error": "In our tests on 11 semiconductors with no atom heavier than tellurium, r²SCAN's split-off energies were typically 5% under the measured ones (in Carrier and Wei, arXiv:cond-mat/0403409), while its gaps are usually too narrow, and its spin splittings have had only one test against measurement (Sakano et al., arXiv:1205.3005)."}, "notes": ["The bands, and so the gap, were made self-consistent with spin–orbit coupling, with no atom moved.", "The crystal has an inversion, which with time reversal keeps every level twofold, so no band's spins are split.", "Coordinates of k are in the reciprocal axes of the conventional cell.", "The remaining notes are on the crystal's structure and ground state.", "Without spin–orbit coupling, the gap in r²SCAN+rVV10 of a compound of Pb, Bi or Po can be far wider than the real one, as it is in PbTe and Bi₂Te₃.", "With spin–orbit coupling a gap in r²SCAN+rVV10 is usually too narrow, so it needn't be nearer the real one than the gap without."], "values": {"r²SCAN_gap_without_the_coupling_eV": 2.21, "r²SCAN_gap_with_the_coupling_eV": 1.62, "valence_top_at": "zone-boundary point k = (0.5, 0, 0.5)", "conduction_bottom_at": "zone-boundary point k = (0, 0, 1.5)", "valence_spin_splitting_meV": 0, "valence_spin_splitting_coefficient_α_eV_Å": 0, "conduction_spin_splitting_meV": 0, "conduction_spin_splitting_coefficient_α_eV_Å": 0}, "structure": {"cell": {"a": 8.024, "c": 22.3}, "sites": [["K", "9d", 0.5, 0, 0.5], ["Bi", "9e", 0.5, 0, 0], ["Zr", "3a", 0, 0, 0], ["S", "6c", 0, 0, 0.2616], ["S", "18h", 0.1547, 0.8453, 0.0659]], "relaxed_in": "r²SCAN+rVV10", "starting_structure": "a calculated one from the Alexandria database"}, "ground_state": {"method": "r²SCAN+rVV10", "program": "dft", "energy_above_hull_meV_per_atom": 2, "magnetic_order": "none"}, "notes_on_the_results": {"notes": ["Without the coupling, neither edge is a threefold level that lies clear of the other bands, so no split-off energy is given."]}, "run_times": {"this_property": ["r²SCAN single point, 2 runs (15 atoms): 9 s (25 k-points) and 15 s (100 k-points) on 4 vCPUs (Intel Xeon).", "r²SCAN single point with band energies (15 atoms, 25 k-points, bands at 36 k-points): 8 s on 16 vCPUs (Intel Xeon).", "r²SCAN single point with band energies, 2 runs (15 atoms, 25 k-points): 15 s (bands at 15 k-points) and 17 s (bands at 27 k-points) on 4 vCPUs (Intel Xeon).", "r²SCAN+SOC single point with band energies (15 atoms, 25 k-points, with a search for the band edges over many further k-points): 22 s on 16 vCPUs (Intel Xeon).", "Together these used 12 vCPU-minutes."]}}